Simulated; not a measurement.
{"formula": "Co(SO4)2", "space_group": "C2/m", "property": "relaxed structure and formation energy", "method": {"name": "r²SCAN+U+rVV10 (U = 2.3 eV on Co)", "program": "dft", "known_error": "On oxides and halides with a U in our tests, it missed measured formation enthalpies by 0.03 eV per atom and volumes by 2% on average. Its competing phases and elements may have used any of our builds. Put on one zero, their energies agreed within 0.13 meV per atom in nine of ten, but about one magnetic run in fifty ended in another state."}, "notes": ["A learned potential took the relaxation's first steps, and DFT finished it. No distortion of lower symmetry was looked for, except any that an order of spins or orbitals brings, so the crystal may be unstable against one.", "The hull is built from a list of measured and predicted phases of these elements, in the same method. Most of those were relaxed by a learned potential and then loosely by DFT, which in a few left the potential's cell as it was.", "The energies of the metals with a U, and of O₂, F₂ and Cl₂, each have a shift that is fitted to measured formation enthalpies.", "A label such as O1 counts that element's sites, in the structure's order.", "The formation energy is relative to Co's fitted energy, orthorhombic S₈ and O₂'s fitted energy.", "Our list of phases has no other structure of this formula, so none was compared.", "Its gap is called direct or indirect in the zone of the magnetic cell, which is twice as large as the crystal's primitive cell and folds its bands.", "In our tests on oxides, the gap in r²SCAN with a U missed measured ones by 0.5 eV on average, and was about as often too wide as too narrow.", "r²SCAN+U+rVV10 can choose the wrong magnetic order, or give one to a crystal that really has none."], "caution": "Some of these results are doubtful; see the notes after them.", "values": {"formation_energy_eV_per_atom": -1.159, "energy_above_hull_meV_per_atom": 150, "band_gap_eV": 1.28, "gap_is_direct": false, "least_direct_gap_eV": 1.37, "density_g_per_cm3": 3.12, "volume_Å3_per_atom": 12.16, "magnetic_order": "antiferromagnetic", "kind_of_order_is_decided_in_this_method": true, "net_moment_μB_per_formula_unit": 0.0, "dimensions_of_bonding": 1, "is_polar": false, "nearest_neighbours_Å": {"S–O": 1.42, "Co–O": 1.88}, "neighbours": {"Co": "6 O (2 at 1.88 and 4 at 1.90 Å) [CoO₆ octahedron, angles 74 to 106°]", "S": "4 O (1 at 1.42, 1 at 1.50 and 2 at 1.52 Å)", "O1": "1 S at 1.50 Å and 1 Co at 1.88 Å (S–O–Co 136°)", "O2": "1 S at 1.42 Å", "O3": "1 S at 1.52 Å and 1 Co at 1.90 Å (S–O–Co 94°)"}, "lowest_mixture_of_other_formulas": [{"formula": "CoS2O7", "space_group": "P-1", "share_of_atoms": 0.909, "formation_energy_eV_per_atom": -1.441, "structure_is_from": "our own calculations"}, {"formula": "O2", "share_of_atoms": 0.091}], "energy_above_that_mixture_meV_per_atom": 150}, "structure": {"cell": {"a": 9.057, "b": 6.749, "c": 4.431, "beta": 99.01}, "sites": [["Co", "2a", 0, 0, 0], ["S", "4i", 0.195, 0, 0.6532], ["O", "4i", 0.1683, 0, 0.3095], ["O", "4i", 0.3521, 0, 0.7473], ["O", "8j", 0.1101, 0.1693, 0.7747]], "relaxed_in": "r²SCAN+U+rVV10 (U = 2.3 eV on Co)", "before_relaxation": {"source": "a calculated one from the Alexandria database", "space_group": "C2/m", "cell": {"a": 8.841, "b": 8.588, "c": 4.638, "beta": 93.09}, "sites": [["Co", "2a", 0, 0, 0], ["S", "4i", 0.2101, 0, 0.6465], ["O", "4i", 0.1765, 0, 0.3338], ["O", "4i", 0.3679, 0, 0.7297], ["O", "8j", 0.1209, 0.1341, 0.7902]]}}, "notes_on_the_results": {"notes": ["The crystal's relaxation moved far from the starting structure.", "Through its 6 O, Co shares edges with 2 S, and corners with 2 S. Through its 4 O, S shares an edge with 1 Co, and a corner with 1 Co.", "The strongest bonds, judged by their lengths, form chains, and the shortest contact between those is O–O at 3.06 Å.", "Without a learned potential's first steps, DFT ends in a similar structure, which isn't clearly lower.", "Occupations of the d shells' natural orbitals, out of 1 for each spin, with U = 2.3 eV on Co: Co, majority 1.00 × 2, 0.99, 0.60, 0.59 and minority 1.00, 0.99, 0.39, 0.33, 0.18.", "The electrons with a U may settle in several states, and this is the lowest that a search found in this cell."]}, "run_times": {"relaxation_and_ground_state": ["The learned potential PET-OMat, first guess at the structure, which DFT may not use (11 atoms): 9 s on 4 vCPUs (Intel Xeon).", "r²SCAN+U+rVV10 single point (11 atoms, 54 k-points, spin-polarised): 39 s on 4 vCPUs (AMD EPYC).", "r²SCAN+U+rVV10 search for the lowest filling of the orbitals, 5 runs (spin-polarised, light settings): from 30 s (11 atoms, 16 k-points) to 2.0 min (11 atoms, 18 k-points) on 4 vCPUs (AMD EPYC), summing to 4.8 min.", "r²SCAN+U+rVV10 single point, 12 runs: from 8 s (11 atoms, 64 k-points, spin-polarised, light settings) to 16 s (11 atoms, 147 k-points, light settings) on 4 vCPUs (AMD EPYC), summing to 2.3 min.", "r²SCAN+U+rVV10 single point, 27 runs (spin-polarised): from 5 s (11 atoms, 160 k-points, light settings) to 23 s (22 atoms, 126 k-points, light settings) on 16 vCPUs (AMD EPYC), summing to 4.5 min.", "r²SCAN+U+rVV10 relaxation, 18 runs: from 8 s (11 atoms, 64 k-points, spin-polarised, 2 steps) to 68 s (22 atoms, 72 k-points, spin-polarised, 15 steps) on 16 vCPUs (AMD EPYC), summing to 7.0 min.", "r²SCAN+U+rVV10 single point with band energies, 3 runs (22 atoms, 162 k-points, spin-polarised): from 19 s (bands at 15 k-points) to 25 s (bands at 77 k-points) on 16 vCPUs (AMD EPYC), summing to 67 s.", "Together these used 3.9 vCPU-hours."]}}